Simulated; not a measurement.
{"formula": "ZrMnSi", "space_group": "P4/nmm", "property": "magnetic ground state among collinear orders", "method": {"name": "r²SCAN", "program": "our DFT code", "known_error": "On metals of V to Ni other than oxides and halides in our tests, it told rightly whether a magnet has a net moment or is an antiferromagnet in 82 of 96, made strong magnets' net moments 14% too large on average, and gave moments to 13 of 22 that have no magnetic order. Its competing phases and elements may have used any of our builds. Put on one zero, their energies agreed within 0.13 meV per atom in nine of ten, but about one magnetic run in fifty ended in another state."}, "notes": ["The moments are spins alone, and a site's is that within a sphere whose radius is about 0.4 of its atom's shortest bond.", "Plain r²SCAN's moments in the antiferromagnetic metals that we tested were about right where the measured ones are large, but 1 to 2 μB too high where those are about 2 μB or less. Plain r²SCAN also gives moments, small or large, to many metals that have no magnetic order.", "r²SCAN's large moments on Mn made several metals' volumes over 5% too large in our tests."], "caution": "Some of these results are doubtful; see the notes after them.", "structure": {"origin_choice": 2, "cell": {"a": 3.772, "c": 6.852}, "sites": [["Zr", "2c", 0.25, 0.25, 0.3472], ["Mn", "2a", 0.75, 0.25, 0], ["Si", "2c", 0.25, 0.25, 0.7597]], "relaxed_in": "r²SCAN", "starting_structure": "a calculated one from the Alexandria database"}, "values": {"magnetic_order": "antiferromagnetic", "kind_of_order_is_decided_in_this_method": true, "net_moment_μB_per_formula_unit": 0.0, "site_moments_μB": {"Mn": [3.12, -3.12]}, "list_of_orders": [{"order": "the ground state's order (spins opposed in all of the Mn–Mn pairs at 2.65 Å and all at 6.84 Å)", "energy_meV_per_magnetic_atom": -19.2}, {"order": "spins opposed in all of the Mn–Mn pairs at 2.65 Å and half at 6.84 Å", "energy_meV_per_magnetic_atom": -11.6}, {"order": "spins opposed in none of the Mn–Mn pairs at 2.65 Å and all at 6.84 Å", "energy_meV_per_magnetic_atom": -5.3}, {"order": "spins opposed in all of the Mn–Mn pairs at 2.65 Å and none at 6.84 Å", "energy_meV_per_magnetic_atom": -1.0}, {"order": "parallel spins", "energy_meV_per_magnetic_atom": 0}]}, "ground_state": {"method": "r²SCAN", "program": "our DFT code", "energy_above_hull_meV_per_atom": 45}, "repeats": [{"of": "relaxation and ground state", "report": ["VASP relaxed ZrMnSi again in r²SCAN, from our DFT code's structure but with its own starting spins, with VASP's own PAW files and energies of the elements. Our DFT code's values are in brackets.", "It has space group P4/nmm, with a = 3.775 Å (3.772 Å), c = 6.854 Å (6.852 Å).", "Formation energy: −0.721 eV per atom (−0.723).", "Volume: 16.28 Å³ per atom (16.25).", "Gap: 0.00 eV (0.00).", "Net moment: 0.00 μB per formula unit (0.00).", "Largest site moment: 3.13 μB (3.12).", "Magnetism: antiferromagnetic, with no net moment. Spins are opposed in all of the Mn–Mn pairs at 2.67 Å and in none at 3.77 Å. The moments within atomic spheres, whose radii are about 0.4 of each atom's shortest bond and so grow with it, are Mn ±3.13 μB.", "This is the lowest state found from 17 collinear starts. On the structure relaxed from parallel spins, rougher runs with fewer k-points give the states these energies in meV per Mn, by the share of Mn–Mn pairs that are opposed: this order (all at 2.65 Å and all at 6.84 Å), −23; all at 2.65 Å and half at 6.84 Å, −15.2; none at 2.65 Å and all at 6.84 Å, −4.6; all at 2.65 Å and none at 6.84 Å, −4.0; parallel, 0. With each relaxed and with the full k-points, this state lies 29 meV per Mn below parallel spins. The list leaves out further states, from +14.4 up."], "run_times": {"this_calculation": ["VASP, r²SCAN single point, 17 runs: from 76 s (6 atoms, 75 k-points, spin-polarised, light settings) to 16 min (12 atoms, 147 k-points, spin-polarised, light settings) on 4 vCPUs, summing to 97 min.", "VASP, r²SCAN single point, 9 runs (spin-polarised): from 5.7 min (12 atoms, 256 k-points) to 20 min (24 atoms, 128 k-points, light settings) on 16 vCPUs, summing to 92 min.", "The learned potential PET-OMat, finite-difference Hessian to precondition DFT's relaxation, 4 runs: from 8 s (12 atoms) to 11 s (6 atoms) on 4 vCPUs (Intel Xeon), summing to 37 s.", "VASP, r²SCAN relaxation, 4 runs (spin-polarised): from 4.3 min (6 atoms, 192 k-points, 3 steps) to 25 min (12 atoms, 108 k-points, 4 steps) on 16 vCPUs, summing to 63 min.", "VASP, r²SCAN single point with band energies (12 atoms, 256 k-points, bands at 85 k-points, spin-polarised): 13 min on 16 vCPUs (Intel Xeon).", "Together these used 51 vCPU-hours."]}}], "notes_on_the_results": {"notes": ["By their coarse meshes of k-points, the list's energies can be several meV off.", "The crystal lies 45 meV per atom above another structure of this formula, one from the Materials Project in space group Pnma.", "Spins are opposed in all of the Mn–Mn pairs at 2.67 Å and in none at 3.77 Å.", "This is the lowest state found from 17 collinear starts. The list's distances and energies, per Mn, are from rougher runs with fewer k-points, on the structure relaxed from parallel spins. With the two compared states relaxed and with the full k-points, this state lies 29 meV per Mn below parallel spins. The list leaves out further states, from +17.8 up."]}}